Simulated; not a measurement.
{"material": "amorphous Si₈₉Zr₁₁ oxynitride with 40% N", "nominal_atomic_percent": {"N": 25.0, "O": 37.5, "Si": 33.38, "Zr": 4.13}, "how_its_cells_were_made": "The learned potential PET-MAD-S 1.6 cooled 6 melts of about 97 atoms (starting temperature 3800 to 4300 K) at 84 to 94 K/ps, with its pressure corrected to DFT's, to 45% of their starting temperature, and then to 300 K in a few ps. VASP, in r²SCAN+rVV10 without spin, then relaxed each glass's atoms and volume at 0 K. Springs kept the hot anions from pairing. So fast a quench leaves more disorder than a real glass has, and the composition may really crystallise or unmix.", "cell": "Number 6 of 6. One cell's values scatter about the glass's.", "atoms_in_the_cell": {"N": 26, "O": 39, "Si": 35, "Zr": 4}, "structure": {"method": "A learned potential's quench, last relaxed in r²SCAN+rVV10 by our DFT code.", "cubic_cell_side_angstrom": 10.892, "positions_angstrom": {"N": [[8.16, 2.29, 8.74], [0.33, 10.89, 9.97], [2.43, 3.68, 4.57], [4.94, 5.75, 8.23], [5.07, 3.81, 3.15], [0.85, 4.92, 0.66], [5.51, 7.44, 6.55], [4.21, 2.11, 5.49], [7.63, 4.72, 4.18], [2.37, 9.27, 0.25], [3.03, 4.14, 9.63], [3.04, 6.75, 10.45], [1.75, 0.2, 1.68], [7.82, 8.88, 5.26], [2.05, 8.98, 8.36], [10.62, 2.73, 8.87], [8.39, 4.95, 9.73], [1.86, 0.84, 4.25], [1.6, 2.52, 6.68], [6.8, 7.26, 0.47], [7.63, 5.29, 6.83], [6.16, 6.73, 3.39], [5.27, 3.06, 8.91], [4.96, 5.09, 5.26], [6.33, 0.59, 10.05], [9.47, 6.73, 0.72]], "O": [[9.8, 6.48, 7.93], [8.51, 2.63, 2.83], [3.2, 4.55, 6.94], [3.33, 4.63, 1.32], [7.36, 7.15, 8.68], [2.97, 6.98, 6.55], [10.67, 9.2, 1.18], [0.74, 9.35, 3.75], [5.29, 5.42, 10.72], [6.63, 1.05, 1.96], [4.53, 10.78, 1.05], [0.49, 7.76, 10.07], [5.19, 8.11, 9.49], [6.85, 9.14, 2.56], [9.66, 3.1, 0.39], [9.96, 4.83, 2.59], [4.99, 2.54, 0.66], [0.19, 0.09, 7.33], [2.15, 1.05, 8.83], [6.07, 1.38, 7.29], [8.42, 0.08, 3.54], [7.62, 4.82, 1.47], [6.96, 9.59, 7.88], [9.56, 6.03, 5.32], [1.32, 2.39, 0.09], [8.9, 9.05, 10.15], [3.18, 2.22, 2.4], [9.25, 8.42, 3.15], [6.71, 1.86, 4.58], [2.48, 9.49, 5.71], [8.39, 0.36, 6.47], [9.4, 3.26, 5.88], [0.72, 5.19, 6.5], [5.86, 10.55, 5.58], [0.56, 7.05, 2.46], [0.54, 7.81, 6.32], [0.51, 2.58, 2.42], [4.66, 7.94, 1.36], [3.29, 9.59, 3.13]], "Si": [[5.78, 7.19, 8.18], [9.16, 3.3, 9.68], [2.11, 8.09, 9.95], [10.6, 6.44, 6.51], [4.16, 3.34, 1.8], [8.44, 4.23, 2.74], [8.05, 9.4, 3.66], [0.29, 3.3, 0.96], [8.58, 4.62, 5.63], [4.3, 5.97, 6.63], [4.76, 4.57, 9.42], [1.82, 4.14, 6.12], [2.45, 2.03, 5.29], [4.85, 7.04, 10.85], [3.2, 10.05, 1.55], [2.14, 10.03, 4.22], [10.78, 8.48, 2.75], [6.19, 7.74, 2.04], [7.96, 5.93, 0.3], [7.27, 10.08, 6.34], [10.69, 5.89, 1.59], [7.53, 1.41, 3.24], [10.0, 8.12, 10.82], [1.18, 10.49, 8.47], [2.06, 8.28, 6.74], [5.69, 1.27, 5.72], [0.99, 10.25, 0.49], [5.94, 5.12, 3.79], [1.74, 1.56, 2.67], [4.16, 3.69, 4.64], [5.64, 1.04, 0.68], [8.31, 5.85, 8.26], [0.75, 1.68, 9.66], [2.48, 5.14, 0.02], [6.5, 1.88, 8.79]], "Zr": [[3.26, 2.77, 8.19], [9.68, 1.71, 7.17], [7.06, 6.98, 5.38], [6.98, 9.41, 9.79]]}}, "density": {"method": "The volume that VASP's r²SCAN+rVV10 gave after the learned potential's quench.", "known_error": "It was 4% from the measured density (root mean square) in 45 oxide glasses and dense films.", "g_per_cm3": 3.0}, "thermal_conductivity": {"method": "Calculated by the harmonic theory of Allen and Feldman, in r²SCAN+rVV10 without spin, by our plane-wave PAW DFT code. That relaxed the cell's atoms again at its volume, to 0.003 eV/Å, and found its force constants by perturbation theory, at 500 eV and Γ. They were interpolated to 4×4×4 wavevectors, with the long-ranged forces of the Born charges. A mode's diffusivity sums its couplings to the others by the heat flux, and we gave that sum's delta function a Gaussian's standard deviation of 1.6 meV, which is four spacings of the lower half of the modes. The modes have Bose–Einstein statistics, and the structure is frozen at every temperature. Anharmonicity, the long free paths of sound waves, any electrons' heat and a film's interfaces are left out.", "known_error": "It usually reads low, and it failed its check on films. For about 55 bulk oxide glasses at room temperature, it gave a median 0.8 of the measured value, and 0.65 to 1.1 for eight in ten. About a quarter of those were measured as diffusivities, which we multiplied by our own heat capacities. For 19 oxide and nitride films the median was 0.8 too, but that range was 0.5 to 1.6, and it predicted the changes between one laboratory's films no better than assuming none. In–Zn and In–Ga–Zn oxides read 0.45 to 0.75, and no oxide of Hf or Zr could be checked. Other temperatures are nearly unchecked, and the cold values can be much lower still, as Si₃N₄'s was at 100 K.", "at_300_k_w_per_m_k": 0.985, "along_x_y_and_z_at_300_k_w_per_m_k": [0.909, 1.08, 0.971], "by_temperature_w_per_m_k": {"100 K": 0.411, "150 K": 0.62, "200 K": 0.777, "250 K": 0.895, "300 K": 0.985, "400 K": 1.11, "500 K": 1.19, "600 K": 1.24}}, "dielectric_response": {"method": "Perturbation theory in r²SCAN+rVV10 by our DFT code, on a shifted 2×2×2 mesh, with the ions' part from the harmonic modes at Γ. One soft mode can dominate that part in a cell.", "known_error": "These weren't themselves checked against measurements. In 356 oxide cells both constants were a median 2% above those of a method in VASP, whose static constant erred by about 25% against measured oxides. That one was 1.6 to 1.8 times too high for five of nine films with much La or Zr, and only 0.4 to 0.6 of the four highest measured constants, those of Nb₂O₅, SrTa₂O₆, LaLuO₃ and a bismuth borate.", "electronic_dielectric_constant": 3.23, "static_dielectric_constant": 7.23, "mean_born_charges_e": {"N": -2.25, "O": -1.91, "Si": 3.31, "Zr": 4.3}}, "run_times": ["r²SCAN+rVV10 relaxation, perturbation theory with a field and Allen–Feldman sums in our DFT code (104 atoms): 356 s on 16 vCPUs (AMD EPYC)."]}